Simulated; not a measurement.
{"formula": "ZrNbCo", "space_group": "Fmmm", "property": "orbital make-up of the electronic states", "method": {"name": "r²SCAN, with Löwdin's projections of the states", "program": "our DFT code", "known_error": "In our tests on 61 crystals, our DFT code and VASP agreed within 0.05 eV on a centre and 1 point on a share nine times in ten, but another choice of orbitals often changes a share by 10 to 60% of itself, and typically moves a centre by 0.1 eV, or by 0.3 for an early metal's d and 0.7 for a metal's p."}, "notes": ["Our DFT code projects the states on free atoms' orbitals, made orthogonal by Löwdin's method, and our own script averages over energy, so counts and shares are approximate.", "A shell's centre is the mean energy of the middle 80% of its filled states, over all its element's atoms, and its marks are the means around their 10% and 90% points. Its count includes its share of the bonds, so a formally empty shell has one too.", "Energies are from the Fermi level, and states are counted down to −12 eV, or −17 for Zr 4d and Nb 4d. A shell may have gaps between its marks, so its centre is a mean and needn't be a level. Weight in a distant band can pull a mark far out, and the centre too.", "Densities of states are of both spins, and are converged to about 5%, except beside narrow peaks and in dips. Those at the Fermi level are averaged over about 0.1 eV, so beside a steep edge they take in its tail.", "The rest of the states lies in shells that aren't named, such as most elements' outer s, or in no orbital, as between the atoms. Most metals' empty p shells aren't projected on, so their neighbours' counts and shares take in part of that weight.", "The remaining notes are on the crystal's structure and ground state.", "r²SCAN puts the magnetic metals Cr, Fe and Co too low in energy beside many of their compounds, so one that has been made can seem unstable, most of all where that element is among its competing phases."], "structure": {"cell": {"a": 5.212, "b": 8.663, "c": 8.829}, "sites": [["Zr", "8h", 0, 0.1667, 0], ["Nb", "8i", 0, 0, 0.3379], ["Co", "8f", 0.25, 0.25, 0.25]], "relaxed_in": "r²SCAN", "starting_structure": "a calculated one from the Alexandria database"}, "values": {"filled_shells": {"Zr 4d": {"electrons_per_atom": 3.2, "centre_eV": -1.94, "lower_mark_eV": -3.7, "upper_mark_eV": -0.3}, "Nb 4d": {"electrons_per_atom": 4.3, "centre_eV": -1.86, "lower_mark_eV": -3.6, "upper_mark_eV": -0.4}, "Co 3d": {"electrons_per_atom": 7.9, "centre_eV": -1.97, "lower_mark_eV": -3.2, "upper_mark_eV": -0.7}}, "states_at_the_fermi_level_per_eV_per_atom": 0.93, "mean_states_per_eV_per_atom_in_ranges_from_the_fermi_level": {"−1.5 to 0 eV": 1.38, "−0.3 to 0 eV": 1.08, "0 to 0.3 eV": 0.88, "0 to 1.5 eV": 1.0}, "shares_at_the_fermi_level_percent": {"Nb 4d": 31, "Zr 4d": 30, "Co 3d": 25, "the rest": 14}, "states_at_the_fermi_level_per_eV_per_atom_of_its_element": {"Zr 4d": 0.85, "Nb 4d": 0.87, "Co 3d": 0.69}}, "ground_state": {"method": "r²SCAN", "program": "our DFT code", "energy_above_hull_meV_per_atom": 106, "magnetic_order": "none"}, "notes_on_the_results": {"notes": ["Within 1.5 eV of the Fermi level the density of states, per eV and atom and averaged over about 0.1 eV, is highest (1.77) at −1.30 eV. It stays above half of that from −2.93 to +0.08 eV, which reaches beyond those 1.5 eV. Within 1.5 eV of the Fermi level it is lowest (0.83) at the upper end of that range."]}, "run_times": {"this_property": ["Our DFT code, r²SCAN single point with density of states (6 atoms, 9×9×9 k-mesh, 17×17×17 k-mesh for the density of states): 21 s on 16 vCPUs (AMD EPYC)."]}}